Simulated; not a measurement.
{"conductor": "Cu (fcc)", "boundary": "Σ13 (431)[-111] symmetric tilt boundary", "disorientation_deg": 27.8, "guest": "Ni", "series": ["The resistance that guests add to the Σ13 (431)[-111] symmetric tilt boundary of Cu (fcc)", "The resistance that Ni adds to conductors' grain boundaries"], "method": "Landauer transmission at zero bias between two semi-infinite perfect crystals, from plane-wave PAW DFT in our DFT code, in r²SCAN, PBEsol and LAK (the meta-GGA of Lebeda, Aschebrock and Kümmel), all on one structure. The junction's potential comes from a slab of 138 atoms, with about 15 Å or more of each crystal, k-points that span 38 Å or more, a Gaussian smearing of 0.1 eV and no search for lower electronic states. Each crystal's potential comes from a bulk run of its own. The plane waves fade out smoothly around 480 eV in r²SCAN, 360 eV in PBEsol and 570 eV in LAK. The conductance per area, G, is averaged over the electrons' energies at 300 K, with the atoms at rest, and is summed over 1,371 inequivalent k-points in r²SCAN, which the program refined. With G₁ and G₂ the perfect crystals' ballistic conductances, the specific resistance is 1/G − (1/G₁ + 1/G₂)/2, a formula that takes the arriving electrons' directions to be randomised. 1 fΩ m² is 10⁻¹⁵ Ω m². Those sizes and methods are of the cell with 3.07 guests per nm². The clean boundary has the same cutoffs, in its own repeat.", "structure_found_by": "The clean boundary is flat, ordered and at 0 K. 692 trials on interatomic potentials, ranked by the learned potential PET-MAD, proposed its forms. r²SCAN relaxed the best in a periodic bicrystal, whose boundaries are about 12 Å apart, and this is the lowest that ended soundly, or the simplest that ties with it. It was then set between two perfect crystals at r²SCAN's lattice, which were held at the offset of that bicrystal's grains, and r²SCAN relaxed the 19 Å between them again, in a slab with about 7 Å or more of each. At 1.02 guests per nm², a learned potential proposed the guest's sites, r²SCAN relaxed 14 of them, and the lowest sound one was taken. Each denser cell starts from that site in a smaller repeat, with no new search, so it needn't be the lowest form at its coverage, and whether it would form wasn't calculated. Every cell was relaxed as a bicrystal with guests at one of its two boundaries, whose grains could part and slide, and then between perfect crystals as the clean one was. The guests are an ordered array, and not a random one. The dilute guest had no moment over 0.1 μB, so no cell has spin.", "tests": "On 15 ordered grain boundaries in 11 conductors, 25 Å of each crystal in the slab changed the resistance by at most 0.5%. Relaxing a region about 10 Å thicker around each of those boundaries changed its resistance by at most 2%. As a second code, SIESTA with TBtrans repeated 200 of our smaller ordered boundaries in PBEsol, on the same structures and by the same formula. Of those, 95 had a guest, and 183 were drawn at random. It gave no result on 2 more. Our DFT code's whole resistance differed from SIESTA's by a median 1.3%, and by at most 20%. In seven null tests, in which the guest was the host's own atom in a shaken supercell, the resistance came within 1.5% of the clean boundary's, and our margin for a real change is twice that. Without the refined run, what the guests add in the main method moved by a median 0.2% of the clean boundary's resistance, and by at most 3%, in 51 cells of 19 cases. A null test at copper's coherent twin was then 3.6% off, so without that run the margin is 7% at a boundary that reflects under a tenth.", "lab_check": "We found no usable measurement of what a known amount of an impurity adds to a boundary's resistance. On elemental metals' clean boundaries this method missed its lab check, as in earlier studies, since real polycrystals resisted up to several times as much.", "the_dilute_site": {"about": "In r²SCAN, PBEsol and RPBE, on r²SCAN's structures, scaled to each method's lattice, at a fixed length and at 0 K. A negative energy favours the boundary over the guest's lowest site in the bulk. In 20 tests, twice the area moved such an energy by about 0.04 eV on average (3 to 6% of the mean size), and by 0.2 eV at most. The lab check above isn't of these energies.", "sort": "in place of Cu", "distance_from_the_boundary's_plane_A": 3.51, "segregation_energy_eV": {"r²SCAN": 0.02, "PBEsol": 0.02, "RPBE": 0.02}}, "by_coverage": [{"guests_per_nm2": 1.02, "guests'_spacing_along_their_rows_and_between_those_A": [9.8, 10.0], "doubts": ["Some of these results are doubtful; see the notes after them."], "results": {"r²SCAN": {"specific_resistance_fOhm_m2": 0.152, "conductance_per_fOhm_m2": 0.9836, "perfect_crystal's_ballistic_conductance_per_fOhm_m2": 1.16, "percent_of_channels_reflected": 14.9, "program's_estimate_of_the_k_sum's_error_in_the_conductance_percent": 0.4}, "PBEsol": {"specific_resistance_fOhm_m2": 0.151, "conductance_per_fOhm_m2": 0.9852, "perfect_crystal's_ballistic_conductance_per_fOhm_m2": 1.16, "percent_of_channels_reflected": 14.9, "program's_estimate_of_the_k_sum's_error_in_the_conductance_percent": 0.4}, "LAK": {"specific_resistance_fOhm_m2": 0.157, "conductance_per_fOhm_m2": 0.9774, "perfect_crystal's_ballistic_conductance_per_fOhm_m2": 1.15, "percent_of_channels_reflected": 15.3, "program's_estimate_of_the_k_sum's_error_in_the_conductance_percent": 0.5}}, "clean_boundary's_specific_resistance_fOhm_m2": {"r²SCAN": 0.141, "PBEsol": 0.141, "LAK": 0.146}, "added_resistance_fOhm_m2": {"r²SCAN": 0.01, "PBEsol": 0.01, "LAK": 0.01}, "added_as_percent_of_the_clean": {"r²SCAN": 7, "PBEsol": 7, "LAK": 7}, "agreement": "All 3 methods with a value have it raise the resistance, by 7%.", "in_r²SCAN": {"guest's_neighbours_within_1.25_times_its_shortest_bonds_A": {"Cu": [2.42, 2.48, 2.48, 2.49, 2.49, 2.49, 2.49, 2.52, 2.54, 2.54, 2.57, 2.61]}, "widening_over_the_clean_boundary_A": -0.02, "grains'_slide_from_the_start_A": 0.01, "largest_change_in_a_distance_under_3.5_A_from_the_start_A": 0.0, "guest's_Bader_charge_e": -0.09}, "notes_on_the_results": {"doubts": ["In r²SCAN and PBEsol and LAK this cell or the clean one lacks the second, refined self-consistent run, so their difference is less sure."]}}, {"guests_per_nm2": 3.07, "guests'_spacing_along_their_rows_and_between_those_A": [5.7, 5.8], "doubts": ["Some of these results are doubtful; see the notes after them."], "results": {"r²SCAN": {"specific_resistance_fOhm_m2": 0.182, "conductance_per_fOhm_m2": 0.9555, "perfect_crystal's_ballistic_conductance_per_fOhm_m2": 1.16, "percent_of_channels_reflected": 17.4, "program's_estimate_of_the_k_sum's_error_in_the_conductance_percent": 0.3}, "PBEsol": {"specific_resistance_fOhm_m2": 0.181, "conductance_per_fOhm_m2": 0.9573, "perfect_crystal's_ballistic_conductance_per_fOhm_m2": 1.16, "percent_of_channels_reflected": 17.3, "program's_estimate_of_the_k_sum's_error_in_the_conductance_percent": 0.3}, "LAK": {"specific_resistance_fOhm_m2": 0.188, "conductance_per_fOhm_m2": 0.9493, "perfect_crystal's_ballistic_conductance_per_fOhm_m2": 1.15, "percent_of_channels_reflected": 17.8, "program's_estimate_of_the_k_sum's_error_in_the_conductance_percent": 0.3}}, "clean_boundary's_specific_resistance_fOhm_m2": {"r²SCAN": 0.141, "PBEsol": 0.141, "LAK": 0.146}, "added_resistance_fOhm_m2": {"r²SCAN": 0.041, "PBEsol": 0.04, "LAK": 0.041}, "added_as_percent_of_the_clean": {"r²SCAN": 29, "PBEsol": 29, "LAK": 28}, "agreement": "All 3 methods with a value have it raise the resistance, by 28% to 29%.", "in_r²SCAN": {"guest's_neighbours_within_1.25_times_its_shortest_bonds_A": {"Cu": [2.41, 2.47, 2.48, 2.48, 2.49, 2.49, 2.49, 2.53, 2.54, 2.55, 2.57, 2.64]}, "widening_over_the_clean_boundary_A": -0.03, "grains'_slide_from_the_start_A": 0.07, "largest_change_in_a_distance_under_3.5_A_from_the_start_A": 0.13, "guest's_Bader_charge_e": -0.09}, "notes_on_the_results": {"doubts": ["In r²SCAN and PBEsol and LAK this cell or the clean one lacks the second, refined self-consistent run, so their difference is less sure."]}}], "the_boundary": {"about": "In r²SCAN, for the clean boundary in the periodic bicrystal. A bond joins atoms within 3.05 Å. An atom is disturbed if its neighbours lie, as a root mean square, over a tenth of the shortest bond from their places in either grain.", "lattice_constants_A": [3.576, 3.576, 3.576], "energy_J_m2": 0.94, "excess_volume_A3_per_A2": 0.28, "repeat's_area_A2": 32.6, "the_boundary's_plane_is": "a mirror", "disturbed_atoms_per_nm2": 36.8, "net_bonds_missing_per_nm2": 24.5, "shortest_distances_A": {"bicrystal": {"Cu–Cu": 2.29}, "bulk": {"Cu–Cu": 2.53}}}, "structure_at_3.07_guests_per_nm2": {"guest's_place_among_the_atoms_between_counted_from_0": 16, "repeat_in_the_plane_A": [[6.1932, 0.0, 0.0], [2.0644, 5.2632, 0.0]], "lower_crystal": {"fills_the_heights_below_A": 2.951, "vectors_A": [[2.0644, 5.2632, 0.0], [-6.1932, 0.0, 0.0], [-2.0644, 1.417, 0.3506]], "atoms_A": [["Cu", 6.228, 4.595, 5.932]]}, "atoms_between_A": [["Cu", 2.098, 3.783, 3.128], ["Cu", 6.227, 5.201, 3.473], ["Cu", 2.097, 1.357, 3.826], ["Cu", 6.229, 2.773, 4.183], ["Cu", 4.161, 4.193, 4.527], ["Cu", 6.223, 0.343, 4.883], ["Cu", 4.164, 1.766, 5.215], ["Cu", 2.098, 3.176, 5.591], ["Cu", 6.225, 4.589, 5.927], ["Cu", 2.094, 0.751, 6.276], ["Cu", 6.235, 2.162, 6.644], ["Cu", 4.157, 3.59, 6.983], ["Cu", 2.095, 4.992, 7.349], ["Cu", 4.168, 1.163, 7.626], ["Cu", 2.108, 2.553, 8.071], ["Cu", 6.213, 3.961, 8.385], ["Ni", 2.091, 0.142, 8.681], ["Cu", 6.285, 1.532, 9.135], ["Cu", 4.174, 2.969, 9.438], ["Cu", 2.074, 4.397, 9.793], ["Cu", 4.162, 0.591, 9.952], ["Cu", 2.167, 1.945, 10.602], ["Cu", 6.235, 3.268, 10.877], ["Cu", 4.174, 4.805, 11.013], ["Cu", 4.282, 0.059, 12.165], ["Cu", 2.151, 3.86, 12.184], ["Cu", 4.239, 2.484, 12.209], ["Cu", 6.533, 1.119, 12.264], ["Cu", 4.206, 4.824, 13.349], ["Cu", 6.264, 3.31, 13.513], ["Cu", 2.212, 1.977, 13.787], ["Cu", 4.235, 0.62, 14.388], ["Cu", 2.118, 4.424, 14.579], ["Cu", 4.221, 2.989, 14.946], ["Cu", 6.333, 1.569, 15.246], ["Cu", 2.154, 0.174, 15.699], ["Cu", 6.279, 3.991, 15.996], ["Cu", 2.169, 2.595, 16.323], ["Cu", 4.244, 1.191, 16.748], ["Cu", 2.155, 5.021, 17.043], ["Cu", 4.225, 3.607, 17.414], ["Cu", 6.305, 2.188, 17.745], ["Cu", 2.167, 0.779, 18.119], ["Cu", 6.294, 4.615, 18.46], ["Cu", 2.168, 3.202, 18.802], ["Cu", 4.236, 1.788, 19.175], ["Cu", 6.297, 0.367, 19.507], ["Cu", 4.233, 4.217, 19.864], ["Cu", 6.301, 2.797, 20.208], ["Cu", 2.17, 1.381, 20.568], ["Cu", 6.301, 5.224, 20.916], ["Cu", 2.172, 3.808, 21.264]], "upper_crystal": {"fills_the_heights_above_A": 21.44, "vectors_A": [[-2.0644, -5.2632, 0.0], [6.1932, 0.0, 0.0], [2.0644, -1.417, 0.3506]], "atoms_A": [["Cu", 2.173, 0.772, 18.109]]}}, "notes_on_the_results": {"doubts": ["In r²SCAN the guest hardly binds to this boundary, if at all, so it wouldn't gather there. Its site lies 3.5 Å from the plane, inside a grain."]}, "run_times": ["r²SCAN relaxation between two leads, in our DFT code (92 atoms): 11 s on one H200.", "r²SCAN relaxation of a bicrystal and its third vector, in our DFT code, 2 runs (204 atoms): 90 to 227 s each on 32 vCPUs (AMD EPYC, Intel Xeon).", "r²SCAN relaxation between two leads, in our DFT code, 2 runs (92 to 276 atoms): 238 to 853 s each on 32 vCPUs (AMD EPYC 9755).", "r²SCAN transmission in our DFT code, 3 runs (138 to 414 atoms): 135 to 1,031 s each on one H100.", "PBEsol transmission in our DFT code, 2 runs (138 to 414 atoms): 165 to 970 s each on one H100.", "LAK transmission in our DFT code, 2 runs (138 to 414 atoms): 204 to 1,265 s each on one H100.", "PBEsol transmission in our DFT code (138 atoms): 1,361 s on 32 vCPUs (AMD EPYC).", "LAK transmission in our DFT code (138 atoms): 2,374 s on 32 vCPUs (AMD EPYC).", "r²SCAN relaxation of a bicrystal and its third vector, in our DFT code, 2 runs (68 atoms): 78 to 184 s each on 16 vCPUs (Intel Xeon, Intel Xeon 6975P-C)."]}